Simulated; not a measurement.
{"formula": "Tm2CdS4", "space_group": "Fd-3m", "property": "an insulator's quasiparticle gap, as photoemission measures it", "method": {"name": "G₀W₀, starting from the crystal as relaxed in r²SCAN", "program": "dft", "settings": {"start": "PBE"}, "as_run": ["G₀W₀ from PBE, by the DFT code, on the structure that r²SCAN relaxed in the DFT code, with the screening's full dependence on frequency and without spin–orbit coupling or phonons."], "by_quantity": ["band gap, least direct gap: G₀W₀ from PBE"], "in_general": "One step of many-body perturbation theory corrects a starting functional's band edges for screened exchange and correlation. Excitons, phonons and spin–orbit coupling, which usually lower absorption edges, are left out. Started from r²SCAN it averaged 0.1 eV above 24 simple solids' measured gaps, and started from HSE06 0.3, scattering by 0.2. From r²SCAN, shallow filled d levels left gaps too narrow, by 1.4 eV in CuCl and 0.5 in ZnO, probably partly because our basis is incomplete. The DFT code calculates the quasiparticle levels. Our own scripts extrapolate them in plane waves and k-points, interpolate the corrections onto the crystal's denser bands, and for heavy atoms may estimate spin–orbit coupling from its effect in r²SCAN.", "caveats": ["One step of GW depends on its start. From PBE it usually leaves gaps too narrow, most with shallow filled d levels, or where it more than doubles PBE's gap.", "Our PAW files hold the 4f electrons of Tm in the core, as those of a trivalent ion, so its 4f moments and levels are left out unless a method treats that shell by name."]}, "notes": ["G₀W₀ from PBE, by the DFT code, on the structure that r²SCAN relaxed in the DFT code, with the screening's full dependence on frequency and without spin–orbit coupling or phonons.", "The 4f electrons of Tm are held in the core, so this is the gap between the other bands, and any 4f level inside it is missed. There is no harder PAW file with that core, so every run has the usual one for Tm."], "structure": {"origin_choice": 2, "cell": {"a": 11.113}, "sites": [["Tm", "16c", 0, 0, 0], ["Cd", "8b", 0.375, 0.375, 0.375], ["S", "32e", 0.2422, 0.2422, 0.2422]], "relaxed_in": "r²SCAN", "starting_structure": "a calculated one from the Materials Project"}, "values": {"band_gap_by_G₀W₀_from_PBE_in_eV": 2.45, "least_direct_gap_by_G₀W₀_from_PBE_in_eV": 2.45, "excess_of_the_least_direct_gap_over_the_band_gap_by_G₀W₀_from_PBE_in_eV": 0}, "notes_on_the_results": {"notes": ["Band gap by G₀W₀: 2.45 eV, direct, at Γ.", "In PBE, G₀W₀'s two edge states lie 1.16 eV apart. With bare exact exchange in place of PBE's exchange and correlation they would lie 8.0 eV apart, so screening takes back 5.6 eV. The quasiparticles' weights Z are 0.76 at the top and 0.80 at the bottom.", "Convergence: 27 k-points, with the screening and the empty bands cut off at 100 eV, give an unconverged 2.23 eV. Extrapolating the mesh, from 16 and 27 points, changes that by +0.02 eV. Extrapolating the basis, by runs with harder PAW files and cutoffs of up to 260 eV on a coarser mesh, and by a remainder that is fitted to higher cutoffs in small cells, changes it by +0.20 eV. The numerical error is about ±0.06 eV, mostly from the basis."], "on_the_method": {"caveats": ["The numerical error is about ±0.06 eV, mostly from the basis."], "uncertainty_of_the_calculation": {"band gap": "0.06 eV"}}}, "run_times": {"this_calculation": ["G₀W₀@PBE quasiparticle energies with their ground state, 6 runs (14 atoms): from 40 s (1 k-point, 845 bands, 100 eV screening cutoff) to 4.2 min (3×3×3 k-mesh, 845 bands, 100 eV screening cutoff) on 4 vCPUs, summing to 15 min.", "G₀W₀@PBE quasiparticle energies with their ground state (14 atoms, 1 k-point, 3,332 bands, 260 eV screening cutoff): 3.0 min on 16 vCPUs (AMD EPYC).", "r²SCAN single point with band energies (14 atoms, 3×3×3 k-mesh, bands at 4 k-points): 13 s on 4 vCPUs (Intel Xeon).", "Together these used 1.8 vCPU-hours."]}}